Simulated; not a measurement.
{"formula": "CsYAs2S7", "space_group": "C2", "property": "refractive index and optical absorption", "method": {"name": "r²SCAN+rVV10 by independent particles, moved to HSE06's gap, without excitons, local fields, phonons or spin–orbit coupling", "program": "dft", "known_error": "In our tests on 54 crystals with direct gaps over 1.2 eV, it missed the refractive index measured below the gap by 3% on average, while Abbe numbers were about a quarter too high, and absorption near the edge was often only half the measured."}, "notes": ["The onsets share the error of HSE06's gap. In our tests on 150 semiconductors to which it gave 1 to 4 eV, HSE06 missed the measured gap by 0.3 eV on average, and was up to about 1 eV too narrow in ionic ones.", "The remaining notes are on the crystal's structure and ground state.", "The gap in r²SCAN+rVV10 is typically 20 to 30% too narrow, by our tests."], "values": {"refractive_index_at_long_wavelengths": 2.22, "electronic_permittivity": 4.91, "refractive_index_at_589_nm": 2.34, "refractive_index_at_589_nm_by_polarisation": {"perpendicular to the ab plane": 2.31, "along b": 2.33, "along a": 2.39}, "birefringence_at_long_wavelengths": 0.058, "birefringence_at_589_nm": 0.087, "abbe_number": null, "onset_of_direct_absorption_at_1_per_μm_eV": 2.94, "onset_above_band_gap_eV": 0.3, "onset_of_direct_absorption_at_10_per_μm_eV": 3.28, "direct_absorption_at_589_nm_per_μm": 0, "efficiency_of_an_ideal_solar_cell_0.5_μm_thick_by_direct_absorption_percent": 5.4}, "structure": {"cell": {"a": 9.208, "b": 10.254, "c": 6.648, "beta": 99.16}, "sites": [["Cs", "2a", 0, 0, 0], ["Y", "2b", 0, 0.6186, 0.5], ["As", "4c", 0.1924, 0.2656, 0.5973], ["S", "2b", 0, 0.128, 0.5], ["S", "4c", 0.1226, 0.4273, 0.7616], ["S", "4c", 0.1631, 0.6468, 0.1924], ["S", "4c", 0.2083, 0.7968, 0.6692]], "relaxed_in": "r²SCAN+rVV10", "starting_structure": "a calculated one from the Open Quantum Materials Database"}, "ground_state": {"method": "r²SCAN+rVV10", "program": "dft", "energy_above_hull_meV_per_atom": 54, "magnetic_order": "none"}, "notes_on_the_results": {"notes": ["Every transition is moved up by 0.76 eV, which makes the least direct gap 2.64 eV, as in HSE06. That is also its band gap.", "The transition across r²SCAN+rVV10's least direct gap, at Γ, is weak: its Kane energy 2|p|²/m is 0.03 eV, as a mean over polarisations. The first transition at that point whose mean Kane energy is 1 eV or more lies 0.76 eV higher.", "The polarisations' onsets lie close together: their spread, from where one reaches 1 per μm to where all do, is 0.07 eV.", "Up to 10 eV, the mean ε₂, smoothed by 0.1 eV, has peaks of 3.2 at 4.0 eV, 5.0 at 5.6 eV and 7.8 at 8.1 eV.", "The mean index rises by 0.1223 from 656 to 486 nm, for an Abbe number of 11.0, which doesn't count, since the crystal absorbs at or near those wavelengths.", "Sunlight (AM1.5G) offers 4.6 mA/cm² above the band gap of 2.64 eV, of which a film 500 nm thick on a mirror, with no reflection at its front, absorbs 2.5. With only the radiative loss of a perfect absorber with that gap, a film's efficiency would be 5.4%."]}, "run_times": {"this_property": ["HSE06 single point with band energies (11 atoms, 36 k-points, bands at 4 k-points): 35 s on 16 vCPUs (Intel Xeon).", "r²SCAN+rVV10 single point with independent-particle optics (11 atoms, 54 k-points, 107 bands, k·p interpolation between the k-points): 85 s on 4 vCPUs (Intel Xeon).", "r²SCAN+rVV10 single point with independent-particle optics (11 atoms, 54 k-points, 1 k-point for the optics, 26 empty bands): 59 s on 4 vCPUs (Intel Xeon).", "Together these used 19 vCPU-minutes."]}}